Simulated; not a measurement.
{"formula": "Fe3Ni4Rh", "space_group": "Pmma", "property": "electric field gradients and quadrupole couplings", "method": {"name": "r²SCAN", "program": "our DFT code", "known_error": "In our tests on 74 crystals, none a known magnet or with a U, 83 quadrupole couplings lay typically 10% from the measured ones, but small ones can be far off, and in four salts with nearly degenerate d orbitals Fe's Mössbauer splittings were mostly 1.6 to 3 times too large."}, "notes": ["The gradients are for atoms at rest. Vzz is the tensor's principal value of largest size. A coupling is the size of eQVzz/h, for the isotope's tabulated quadrupole moment Q (Stone, IAEA, INDC(NDS)-0833, 2021). A site's number counts its element's sites in the structure's order.", "The gradients are those of the magnetic state, whose order, uneven filling of the orbitals or slight distortion can give a site a gradient or an asymmetry that the structure's symmetry forbids. Where it makes a site's atoms differ, the largest is given. An NQR line leaves out the hyperfine field of that order, which would split it.", "The remaining notes are on the crystal's structure and ground state.", "r²SCAN puts the magnetic metals Cr, Fe and Co too low in energy beside many of their compounds, so one that has been made can seem unstable, most of all where that element is among its competing phases.", "r²SCAN can give a metal moments that are too large, or that the real one lacks, and can choose the wrong order."], "caution": "Some of these results are doubtful; see the notes after them.", "values": {"sites": {"Fe1": {"Vzz_1e21_V_per_m2": 2.17, "asymmetry": 0.23}, "Fe2": {"Vzz_1e21_V_per_m2": -2.66, "asymmetry": 0.4}, "Fe3": {"Vzz_1e21_V_per_m2": -1.8, "asymmetry": 0.09}, "Ni1": {"Vzz_1e21_V_per_m2": -0.82, "asymmetry": 0.21, "Vzz_axis": "at 90° to its shortest bond (to Ni)", "isotope": "61Ni", "quadrupole_coupling_size_MHz": 3.22, "highest_NQR_line_MHz": 1.62}, "Ni2": {"Vzz_1e21_V_per_m2": 0.46, "asymmetry": 0.59, "Vzz_axis": "at 29° to its shortest bond (to Fe)", "isotope": "61Ni", "quadrupole_coupling_size_MHz": 1.79, "highest_NQR_line_MHz": 0.945}, "Rh": {"Vzz_1e21_V_per_m2": -2.92, "asymmetry": 0.46}}}, "structure": {"cell": {"a": 8.304, "b": 5.057, "c": 4.396}, "sites": [["Fe", "2a", 0, 0, 0], ["Fe", "2e", 0.25, 0, 0.3405], ["Fe", "2f", 0.25, 0.5, 0.335], ["Ni", "4h", 0, 0.2473, 0.5], ["Ni", "4k", 0.25, 0.249, 0.8285], ["Rh", "2b", 0, 0.5, 0]], "relaxed_in": "r²SCAN", "starting_structure": "a calculated one from the Alexandria database"}, "ground_state": {"method": "r²SCAN", "program": "our DFT code", "energy_above_hull_meV_per_atom": 62, "magnetic_order": "ferromagnetic"}, "notes_on_the_results": {"notes": ["At Ni1, a coarser mesh of k-points changes the gradient by 9%.", "At Ni2, a coarser mesh of k-points changes the gradient by 14%.", "By Löwdin's projections, Ni1's d orbitals hold 8.80 electrons, and dxy + dx²−y² − (dxz + dyz)/2 − dz² is 0.00, with z along the axis of Vzz; Ni2's d orbitals hold 8.80 electrons, and dxy + dx²−y² − (dxz + dyz)/2 − dz² is +0.01, with z along the axis of Vzz. These counts move charge from anions to cations, so they compare only between sites with like neighbours, and to about 0.03 electron. A positive imbalance makes Vzz more positive, but uneven p orbitals, which aren't counted, often outweigh it.", "The gradient at Ni1 and Ni2 is less sure than the known error says. In our repeats of gradients over 0.3 × 10²¹ V/m² that passed our other checks, our DFT code's and VASP's sizes differed by over a quarter at 17 of 48 sites of Ni and 12 of 44 of Ir, against 4% of all others.", "At Fe1, Fe2, Fe3 and Rh, a coarser mesh of k-points may change the gradient by up to a quarter, or by 0.04 × 10²¹ V/m² where it is small.", "The remaining notes are on the crystal's structure and ground state.", "The ground state leaves out spin–orbit coupling, which is strong on Rh, and can change or remove the moments, and with them the order and any gap."]}, "run_times": {"this_property": ["Our DFT code, r²SCAN single point with electric field gradients, 2 runs (16 atoms, spin-polarised): 94 s (448 k-points) and 3.1 min (1,056 k-points) on 16 vCPUs (Intel Xeon).", "Our DFT code, r²SCAN single point (16 atoms, 448 k-points, spin-polarised): 43 s on 16 vCPUs (AMD EPYC).", "Together these used 87 vCPU-minutes."]}}